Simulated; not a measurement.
{"series": "Ions by the loss of NH2 from SiMe₄₋ₙ(NH2)ₙ, in the gas", "what_changes": "the number of Me ligands that NH2 replaces, n", "about": "These values are gathered from the members' own records, and the series may have further members that aren't given here. A pair of members is compared in the methods that have both. The methods disagree on it if two put it in opposite orders, each by more than any stated margin, and it's otherwise too close to tell if one is within that margin. Signs are counted likewise. A percentage is null where the mean size is within the margin. Agreement between methods doesn't show that they're right.", "quantities": [{"quantity": "the threshold at 0 K of dissociative attachment, with the electron on what is lost, in eV", "methods_and_checks": ["A threshold is the least energy that an electron has to bring for the parts at rest, with no barrier or resonance calculated, and a negative one means that the step gives out energy. Single points in PySCF, in a triple-zeta basis with diffuse functions (quadruple zeta for CCSD(T)), on ωB97X-D3(BJ) structures, with a shared spin–orbit shift and, unless the value is vertical, zero-point energy. A member may never have been made. Each ion has the lowest form that any start reached. Other isomers weren't searched for, and may lie lower. Thresholds of attachment aren't checked against measurements."], "members": [{"member": "e⁻ + SiMe3(NH2) → SiMe3 + NH2⁻", "ωB97M-V": 4.05, "PBE0-D3(BJ)": 3.9, "r²SCAN-D4": 3.81, "B2GP-PLYP-D3(BJ)": 3.94, "CCSD(T)": 3.92}, {"member": "e⁻ + SiMe2(NH2)2 → SiMe2(NH2) + NH2⁻", "ωB97M-V": 4.08, "PBE0-D3(BJ)": 3.93, "r²SCAN-D4": 3.84, "B2GP-PLYP-D3(BJ)": 3.97, "CCSD(T)": 3.97}, {"member": "e⁻ + SiMe(NH2)3 → SiMe(NH2)2 + NH2⁻", "ωB97M-V": 4.17, "PBE0-D3(BJ)": 4.02, "r²SCAN-D4": 3.93, "B2GP-PLYP-D3(BJ)": 4.06, "CCSD(T)": 4.07}, {"member": "e⁻ + Si(NH2)4 → Si(NH2)3 + NH2⁻", "ωB97M-V": 4.25, "PBE0-D3(BJ)": 4.1, "r²SCAN-D4": 4.0, "B2GP-PLYP-D3(BJ)": 4.15, "CCSD(T)": 4.16}], "agreement": {"margin": 0.05, "all methods": {"on_each_member's_sign": {"agree": 4, "disagree": 0}, "on_each_pair's_order": {"agree": 5, "disagree": 0, "too_close_to_tell": 1}}, "PBE0-D3(BJ) against ωB97M-V": {"on_each_member's_sign": {"agree": 4, "disagree": 0}, "on_each_pair's_order": {"agree": 5, "disagree": 0, "too_close_to_tell": 1}, "mean_difference": -0.15, "mean_absolute_difference_as_percent_of_the_mean_size": 3.6, "mean_absolute_difference_in_changes_between_members_as_percent_of_their_mean_size": 0.0}, "r²SCAN-D4 against ωB97M-V": {"on_each_member's_sign": {"agree": 4, "disagree": 0}, "on_each_pair's_order": {"agree": 5, "disagree": 0, "too_close_to_tell": 1}, "mean_difference": -0.242, "mean_absolute_difference_as_percent_of_the_mean_size": 5.9, "mean_absolute_difference_in_changes_between_members_as_percent_of_their_mean_size": 4.3}, "B2GP-PLYP-D3(BJ) against ωB97M-V": {"on_each_member's_sign": {"agree": 4, "disagree": 0}, "on_each_pair's_order": {"agree": 5, "disagree": 0, "too_close_to_tell": 1}, "mean_difference": -0.107, "mean_absolute_difference_as_percent_of_the_mean_size": 2.6, "mean_absolute_difference_in_changes_between_members_as_percent_of_their_mean_size": 4.3}, "CCSD(T) against ωB97M-V": {"on_each_member's_sign": {"agree": 4, "disagree": 0}, "on_each_pair's_order": {"agree": 5, "disagree": 0, "too_close_to_tell": 1}, "mean_difference": -0.107, "mean_absolute_difference_as_percent_of_the_mean_size": 2.6, "mean_absolute_difference_in_changes_between_members_as_percent_of_their_mean_size": 18.8}}}, {"quantity": "the threshold at 0 K of dissociative ionisation, in eV", "methods_and_checks": ["A threshold is the least energy that an electron has to bring for the parts at rest, with no barrier or resonance calculated, and a negative one means that the step gives out energy. Single points in PySCF, in a triple-zeta basis with diffuse functions (quadruple zeta for CCSD(T)), on ωB97X-D3(BJ) structures, with a shared spin–orbit shift and, unless the value is vertical, zero-point energy. A member may never have been made. Each ion has the lowest form that any start reached. Other isomers weren't searched for, and may lie lower. The check that follows covers only the members that are marked as within it. On 16 measured thresholds of dissociative ionisation (of halomethanes, three hydrides and three carbonyls), ωB97M-V is off by a mean of 0.25 eV (2.1%), which passes the limit of 3% that was set beforehand, as do its trends."], "members": [{"member": "e⁻ + SiMe3(NH2) → SiMe3⁺ + NH2 + 2 e⁻", "ωB97M-V": 10.77, "PBE0-D3(BJ)": 10.67, "r²SCAN-D4": 10.63, "B2GP-PLYP-D3(BJ)": 10.74, "CCSD(T)": 10.9}, {"member": "e⁻ + SiMe2(NH2)2 → SiMe2(NH2)⁺ + NH2 + 2 e⁻", "ωB97M-V": 10.3, "PBE0-D3(BJ)": 10.21, "r²SCAN-D4": 10.15, "B2GP-PLYP-D3(BJ)": 10.26, "CCSD(T)": 10.4}, {"member": "e⁻ + SiMe(NH2)3 → SiMe(NH2)2⁺ + NH2 + 2 e⁻", "ωB97M-V": 10.12, "PBE0-D3(BJ)": 10.04, "r²SCAN-D4": 9.98, "B2GP-PLYP-D3(BJ)": 10.08, "CCSD(T)": 10.22}, {"member": "e⁻ + Si(NH2)4 → Si(NH2)3⁺ + NH2 + 2 e⁻", "ωB97M-V": 10.15, "PBE0-D3(BJ)": 10.06, "r²SCAN-D4": 10.0, "B2GP-PLYP-D3(BJ)": 10.1, "CCSD(T)": 10.23}], "agreement": {"margin": 0.05, "all methods": {"on_each_member's_sign": {"agree": 4, "disagree": 0}, "on_each_pair's_order": {"agree": 5, "disagree": 0, "too_close_to_tell": 1}}, "PBE0-D3(BJ) against ωB97M-V": {"on_each_member's_sign": {"agree": 4, "disagree": 0}, "on_each_pair's_order": {"agree": 5, "disagree": 0, "too_close_to_tell": 1}, "mean_difference": -0.09, "mean_absolute_difference_as_percent_of_the_mean_size": 0.9, "mean_absolute_difference_in_changes_between_members_as_percent_of_their_mean_size": 2.9}, "r²SCAN-D4 against ωB97M-V": {"on_each_member's_sign": {"agree": 4, "disagree": 0}, "on_each_pair's_order": {"agree": 5, "disagree": 0, "too_close_to_tell": 1}, "mean_difference": -0.145, "mean_absolute_difference_as_percent_of_the_mean_size": 1.4, "mean_absolute_difference_in_changes_between_members_as_percent_of_their_mean_size": 1.9}, "B2GP-PLYP-D3(BJ) against ωB97M-V": {"on_each_member's_sign": {"agree": 4, "disagree": 0}, "on_each_pair's_order": {"agree": 5, "disagree": 0, "too_close_to_tell": 1}, "mean_difference": -0.04, "mean_absolute_difference_as_percent_of_the_mean_size": 0.4, "mean_absolute_difference_in_changes_between_members_as_percent_of_their_mean_size": 2.9}, "CCSD(T) against ωB97M-V": {"on_each_member's_sign": {"agree": 4, "disagree": 0}, "on_each_pair's_order": {"agree": 5, "disagree": 0, "too_close_to_tell": 1}, "mean_difference": 0.103, "mean_absolute_difference_as_percent_of_the_mean_size": 1.0, "mean_absolute_difference_in_changes_between_members_as_percent_of_their_mean_size": 7.1}}}, {"quantity": "the threshold at 0 K of dissociative attachment, with the electron on what remains, in eV", "methods_and_checks": ["A threshold is the least energy that an electron has to bring for the parts at rest, with no barrier or resonance calculated, and a negative one means that the step gives out energy. Single points in PySCF, in a triple-zeta basis with diffuse functions (quadruple zeta for CCSD(T)), on ωB97X-D3(BJ) structures, with a shared spin–orbit shift and, unless the value is vertical, zero-point energy. A member may never have been made. Each ion has the lowest form that any start reached. Other isomers weren't searched for, and may lie lower. Thresholds of attachment aren't checked against measurements."], "members": [{"member": "e⁻ + SiMe3(NH2) → SiMe3⁻ + NH2", "ωB97M-V": 3.8, "PBE0-D3(BJ)": 3.72, "r²SCAN-D4": 3.66, "B2GP-PLYP-D3(BJ)": 3.81, "CCSD(T)": 3.73}, {"member": "e⁻ + SiMe2(NH2)2 → SiMe2(NH2)⁻ + NH2", "ωB97M-V": 3.92, "PBE0-D3(BJ)": 3.85, "r²SCAN-D4": 3.8, "B2GP-PLYP-D3(BJ)": 3.94, "CCSD(T)": 3.87}, {"member": "e⁻ + SiMe(NH2)3 → SiMe(NH2)2⁻ + NH2", "ωB97M-V": 4.01, "PBE0-D3(BJ)": 3.95, "r²SCAN-D4": 3.9, "B2GP-PLYP-D3(BJ)": 4.04, "CCSD(T)": 3.97}, {"member": "e⁻ + Si(NH2)4 → Si(NH2)3⁻ + NH2", "ωB97M-V": 4.11, "PBE0-D3(BJ)": 4.04, "r²SCAN-D4": 3.98, "B2GP-PLYP-D3(BJ)": 4.13, "CCSD(T)": 4.08}], "agreement": {"margin": 0.05, "all methods": {"on_each_member's_sign": {"agree": 4, "disagree": 0}, "on_each_pair's_order": {"agree": 6, "disagree": 0}}, "PBE0-D3(BJ) against ωB97M-V": {"on_each_member's_sign": {"agree": 4, "disagree": 0}, "on_each_pair's_order": {"agree": 6, "disagree": 0}, "mean_difference": -0.07, "mean_absolute_difference_as_percent_of_the_mean_size": 1.8, "mean_absolute_difference_in_changes_between_members_as_percent_of_their_mean_size": 5.9}, "r²SCAN-D4 against ωB97M-V": {"on_each_member's_sign": {"agree": 4, "disagree": 0}, "on_each_pair's_order": {"agree": 6, "disagree": 0}, "mean_difference": -0.125, "mean_absolute_difference_as_percent_of_the_mean_size": 3.2, "mean_absolute_difference_in_changes_between_members_as_percent_of_their_mean_size": 9.8}, "B2GP-PLYP-D3(BJ) against ωB97M-V": {"on_each_member's_sign": {"agree": 4, "disagree": 0}, "on_each_pair's_order": {"agree": 6, "disagree": 0}, "mean_difference": 0.02, "mean_absolute_difference_as_percent_of_the_mean_size": 0.5, "mean_absolute_difference_in_changes_between_members_as_percent_of_their_mean_size": 5.9}, "CCSD(T) against ωB97M-V": {"on_each_member's_sign": {"agree": 4, "disagree": 0}, "on_each_pair's_order": {"agree": 6, "disagree": 0}, "mean_difference": -0.0475, "mean_absolute_difference_as_percent_of_the_mean_size": 1.2, "mean_absolute_difference_in_changes_between_members_as_percent_of_their_mean_size": 12.7}}}]}